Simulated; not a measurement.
{"formula": "CdZnTeSe", "space_group": "R3m", "property": "a calculation that gave no result", "of": {"calculation": "the electrons' response", "settings": {"functional": "hse06"}}, "method": {"name": "the electrons' response in HSE06, for the crystal as relaxed in r²SCAN+rVV10", "program": "dft"}, "notes": ["The remaining notes are on the crystal's structure and ground state.", "The ground state's two gaps alone don't show whether spin–orbit coupling has inverted the bands.", "With spin–orbit coupling a gap in r²SCAN+rVV10 is usually too narrow, unless the bands are inverted, so it needn't be nearer the real one than the gap without."], "caution": "The crystal's structure or ground state is in some doubt; see the notes after the results.", "structure": {"cell": {"a": 4.278, "c": 21.39}, "sites": [["Cd", "3a", 0, 0, 0], ["Zn", "3a", 0, 0, 0.4873], ["Te", "3a", 0, 0, 0.6099], ["Se", "3a", 0, 0, 0.1226]], "relaxed_in": "r²SCAN+rVV10", "starting_structure": "a calculated one from the Alexandria database"}, "ground_state": {"method": "r²SCAN+rVV10", "program": "dft", "energy_above_hull_meV_per_atom": 105, "magnetic_order": "none"}, "notes_on_the_results": {"notes": ["The hybrid's run starts from a semilocal one with whole bands filled, and that did not reach self-consistency, as can happen where it has no gap.", "The remaining notes are on the crystal's structure and ground state.", "In r²SCAN+rVV10, a gap as narrow as this crystal's is often half the real one, or less."]}, "run_times": {"this_calculation": ["HSE06 single point (4 atoms, 64 k-points): 11 s on 16 vCPUs (Intel Xeon).", "HSE06 DFPT permittivity and Born charges with their ground state, with its SCF unconverged, 2 runs (4 atoms, 64 k-points): 13 to 15 s each on 16 vCPUs (Intel Xeon).", "Together these used 10 vCPU-minutes."]}}